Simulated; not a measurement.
{"formula": "Y11Nb3O24", "space_group": "P1", "property": "second-order optical susceptibility", "method": {"name": "r²SCAN perturbation theory to third order, for the electrons at low frequency with the ions held", "program": "The DFT code, with our own scripts for the figures over directions", "known_error": "In our tests on 17 crystals with gaps over 1.5 eV in r²SCAN, a main entry was typically 15% from the one measured with infrared light and at worst 3 times it, in NaNO₂, and small entries were far rougher."}, "notes": ["The response has local fields but no excitons, and keeps r²SCAN's own gap, which is about 3.7 eV on its k-mesh, though a mesh can miss the band edges.", "d is half of χ⁽²⁾, in Voigt's notation with x along a and y in the plane of a and b. Symmetry, and Kleinman's at low frequency, gives the entries that aren't listed, and all change sign in the inverted crystal.", "A powder's d is Kurtz and Perry's root mean square over orientations, which ignores phase matching. The largest d is a size, without its sign.", "Miller's ratio is the powder's d over the cube of the mean linear susceptibility.", "The remaining notes are on the crystal's structure and ground state.", "In a wide-gap oxide of Ti, V, Nb, Ta, Mo or W, the gap in r²SCAN is typically 0 to 15% below the measured edge of absorption, by our tests."], "values": {"powder_d_pm_per_V": 0.69, "largest_d_with_pump_and_harmonic_polarised_alike_pm_per_V": 1.13, "light_polarised_for_that_d": "at θ = 52° from z and φ = −71° from x", "d_pm_per_V": {"d32": 0.76, "d33": -0.63, "d23": -0.51, "d11": 0.4, "d12": 0.33, "d22": 0.3, "d13": 0.11, "d16": -0.05, "d31": 0.04, "d14": 0.0}, "refractive_indices_for_light_polarised": {"at θ = 45° from z and φ = 49° from x": 2.028, "at θ = 70° from z and φ = −63° from x": 2.083, "at θ = 52° from z and φ = −170° from x": 2.089}, "miller_ratio_pm_per_V": 0.02}, "structure": {"cell": {"a": 8.298, "b": 8.341, "c": 8.4, "alpha": 70.84, "beta": 72.43, "gamma": 71.55}, "sites": [["Y", "1a", 0, 0, 0], ["Y", "1a", 0.0204, 0.8065, 0.6688], ["Y", "1a", 0.1928, 0.3597, 0.8846], ["Y", "1a", 0.2224, 0.1716, 0.547], ["Y", "1a", 0.3222, 0.9756, 0.2096], ["Y", "1a", 0.4964, 0.4984, 0.4829], ["Y", "1a", 0.5272, 0.3044, 0.1543], ["Y", "1a", 0.6888, 0.8657, 0.3792], ["Y", "1a", 0.715, 0.6658, 0.0452], ["Y", "1a", 0.8331, 0.4644, 0.6923], ["Y", "1a", 0.8868, 0.1964, 0.3512], ["Nb", "1a", 0.1001, 0.5956, 0.2815], ["Nb", "1a", 0.4001, 0.6835, 0.8271], ["Nb", "1a", 0.6059, 0.0815, 0.7666], ["O", "1a", 0.0108, 0.3782, 0.4073], ["O", "1a", 0.034, 0.2408, 0.7827], ["O", "1a", 0.0963, 0.1706, 0.1104], ["O", "1a", 0.1175, 0.0065, 0.4537], ["O", "1a", 0.1865, 0.802, 0.1727], ["O", "1a", 0.2107, 0.8894, 0.7831], ["O", "1a", 0.2713, 0.5255, 0.0262], ["O", "1a", 0.2862, 0.5992, 0.6936], ["O", "1a", 0.3163, 0.4416, 0.3597], ["O", "1a", 0.3969, 0.2278, 0.6747], ["O", "1a", 0.4436, 0.0749, 0.354], ["O", "1a", 0.4725, 0.1635, 0.9811], ["O", "1a", 0.5074, 0.8576, 0.8767], ["O", "1a", 0.5357, 0.7502, 0.2789], ["O", "1a", 0.5816, 0.6678, 0.6145], ["O", "1a", 0.6076, 0.5138, 0.9248], ["O", "1a", 0.6816, 0.417, 0.2542], ["O", "1a", 0.6988, 0.2913, 0.6364], ["O", "1a", 0.7441, 0.9874, 0.5636], ["O", "1a", 0.777, 0.0915, 0.1902], ["O", "1a", 0.8136, 0.9446, 0.8689], ["O", "1a", 0.9042, 0.7136, 0.1715], ["O", "1a", 0.9418, 0.5673, 0.8504], ["O", "1a", 0.9678, 0.6764, 0.486]], "relaxed_in": "r²SCAN", "starting_structure": "a guess, made by putting other elements into another crystal's structure, and relaxing or resizing it with learned potentials"}, "ground_state": {"method": "r²SCAN", "program": "dft", "energy_above_hull_meV_per_atom": 0, "magnetic_order": "none"}, "run_times": {"this_property": ["r²SCAN DFPT Raman tensors and χ⁽²⁾ with their ground state (38 atoms, 2×2×2 k-mesh, further k-points of its own for the field's response): 5.8 min on 16 vCPUs (AMD EPYC)."]}}